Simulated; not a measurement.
{"formula": "Th2PuS3", "space_group": "C2/m", "property": "plasma frequency and Fermi velocity", "method": {"name": "r²SCAN", "program": "The DFT code and BoltzTraP2 26.3.1", "known_error": "In our tests on 28 metals, its plasma frequencies missed the measured ones by 13% in the median and were mostly too high, most of all in the magnets Fe and FeSn, at 1.7 and 2.6 times the measured."}, "notes": ["BoltzTraP2 interpolated the bands from 2289 irreducible k-points. The sums over the Fermi surface are at 300 K, without spin–orbit coupling. The plasma frequency is Drude's, unscreened. All electrons are taken to have one mean free path λ, which isn't calculated. Correlations that make electrons heavier are left out.", "In reality an actinide's 5f bands are much changed by spin–orbit coupling and by correlation, which are left out, so these figures are only a rough guide wherever those bands reach the Fermi level.", "These are the figures of the magnetic order that is given, and can change much with that order.", "The remaining notes are on the crystal's structure and ground state.", "A partly filled 5f shell has several states in r²SCAN, and a calculation can end in one that is up to 0.1 eV per atom above the lowest, with another gap and another ranking of the magnetic orders. In our tests, r²SCAN's volumes for metals with moments on plutonium ran from 6% too small to 10% too large.", "The ground state's moments on plutonium are the spins alone, without the orbital moments that spin–orbit coupling brings. The real moments on plutonium, and their order, may be quite different, and in many such metals they vanish.", "DFT can miss strong correlation in the 5f bands of plutonium, so the real states at the Fermi level may be quite different.", "r²SCAN can give a metal moments that are too large, or that the real one lacks, and can choose the wrong order."], "caution": "The crystal's structure or ground state is in some doubt; see the notes after the results.", "structure": {"cell": {"a": 7.03, "b": 12.007, "c": 6.945, "beta": 109.05}, "sites": [["Th", "2a", 0, 0, 0], ["Th", "2d", 0, 0.5, 0.5], ["Th", "4g", 0, 0.3323, 0], ["Pu", "4h", 0, 0.1655, 0.5], ["S", "4i", 0.2452, 0, 0.7454], ["S", "8j", 0.2508, 0.1686, 0.2559]], "relaxed_in": "r²SCAN", "starting_structure": "a calculated one from the Alexandria database"}, "values": {"plasma_frequency_eV": 2.16, "rms_fermi_velocity_1e5_m_per_s": 2.52, "resistivity_times_mean_free_path_1e-16_ohm_m2": 29.0, "lowest_plasma_frequency_eV": 1.85, "highest_plasma_frequency_eV": 2.3, "resistivity_times_mean_free_path_along_best_axis_1e-16_ohm_m2": 25.6, "resistivity_times_mean_free_path_along_worst_axis_1e-16_ohm_m2": 38.1}, "ground_state": {"method": "r²SCAN", "program": "dft", "energy_above_hull_meV_per_atom": 11, "magnetic_order": "antiferromagnetic", "kind_of_order_is_decided_in_this_method": false}, "notes_on_the_results": {"notes": ["The plasma frequency is 2.30 eV along b, 2.30 normal to the bc plane and 1.85 along c, with a root mean square of 2.16. On their own k-mesh, these sums have 0.65 states per eV and atom at the Fermi level.", "The resistivity times λ is 25.6 × 10⁻¹⁶ Ω m² at 7° from the normal to the bc plane, 26.3 along b and 38.1 at 7° from c, with a harmonic mean of 29.0.", "The remaining notes are on the crystal's structure and ground state.", "The magnetic order is undecided, since the lowest states are too close to rank with confidence."]}, "run_times": {"this_property": ["r²SCAN single point with band energies, 14 runs (24 atoms, 192 k-points, spin-polarised): from 6.7 min (bands at 115 k-points) to 16 min (bands at 458 k-points) on 16 vCPUs (Intel Xeon), summing to 2.4 h.", "BoltzTraP2, band interpolation and Boltzmann transport, 5 runs (24 atoms, 28 bands): from 3 s (47 irreducible k-points) to 27 s (2,289 irreducible k-points) on 4 vCPUs (Intel Xeon), summing to 44 s.", "Together these used 39 vCPU-hours."]}}